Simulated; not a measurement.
{"formula": "Ag2Ga2SeS3", "space_group": "C2", "property": "point defect", "of": {"defect": "N on Se's site"}, "method": {"name": "HSE06 supercell at one k-point, with the atoms held where r²SCAN left them after a search in PBEsol, and corrected for its size", "program": "VASP 6.6.1, with our DFT code for the band gap and the permittivities, and pydefect 0.10.1 for the correction", "known_error": "Only two deep acceptors' levels were checked, which were 0.06 and 0.13 eV deeper than measured."}, "notes": ["Charges from +1 to −1 were calculated, in a supercell of 48 atoms whose images lie 10.6 Å apart. There, at one mean-value k-point, away from Γ, VASP relaxed six defect structures with PBEsol, and then, with r²SCAN, the best at each charge that the defect held. A relaxation stops, often at its first step in the second functional, once it is predicted to gain under 4 meV more in the first or 8 meV in the second, and that gain is counted. One that runs out of steps may have up to 50 meV left. The size correction (after Kumagai and Oba) uses a static permittivity of 9.4 to 9.6 by axis.", "Only the nearest neighbours are listed, so longer bonds may be left out.", "The remaining notes are on the crystal's structure and ground state.", "r²SCAN puts Cu's and Ag's filled d levels too high, so such a compound's gap is typically 0.6 to 1.1 eV too narrow, and can close."], "caution": "Some of these results are doubtful; see the notes after them.", "structure": {"cell": {"a": 11.988, "b": 5.763, "c": 5.877, "beta": 118.54}, "sites": [["Ag", "4c", 0.135, 0, 0.871], ["Ga", "4c", 0.126, 0.4825, 0.3803], ["Se", "2a", 0, 0.7101, 0], ["S", "2b", 0, 0.2732, 0.5], ["S", "4c", 0.249, 0.2322, 0.2919]], "relaxed_in": "r²SCAN", "starting_structure": "a calculated one from the Materials Project"}, "values": {"host_band_gap_eV": 2.03, "stable_charges": [0, -1], "transition_levels": [{"charges": "0/-1", "above_valence_band_eV": 0.45, "below_conduction_band_eV": 1.58}]}, "ground_state": {"method": "r²SCAN", "program": "our DFT code", "energy_above_hull_meV_per_atom": 3, "magnetic_order": "none"}, "notes_on_the_results": {"notes": ["VASP then ran HSE06 on three of the defect's structures and on the perfect cell, with the atoms held. Those are the states that were stable in r²SCAN or might become so, and the hybrid hasn't tested any other charge. The valence-band top is the perfect cell's highest level, moved by r²SCAN's step from its k-point to the true top, and the gap of 2.0 eV is HSE06's by our DFT code.", "As the Fermi level rises through the gap, the defect's charge goes from 0 to −1. (0/−1) lies 0.45 eV above the valence-band top and 1.58 eV below the conduction-band bottom. No positive state was found to be stable in the gap.", "Counting from the valence-band top, the study from r²SCAN's energies, in the same gap, has (0/−1) at 0.59 eV.", "At a charge of −1, it has 2 Ga at 1.88 Å and 2 Ag at 2.26 Å, where Se had 2 Ga at 2.40 Å and 2 Ag at 2.68 Å, and lies 0.3 Å off the site. At a charge of 0, with one unpaired electron and 49% of the atoms' spin on one N, it has 2 Ga at 1.94 Å and 2 Ag at 2.22 Å, where Se had 2 Ga at 2.40 Å and 2 Ag at 2.68 Å, and lies 0.3 Å off the site, and 2 Ag atoms have moved 0.7 Å towards the defect's site.", "At a charge of +1 at least one starting structure didn't settle, or rearranged the whole cell, and is left out."]}, "run_times": {"this_property": ["Our DFT code, r²SCAN single point (8 atoms, 60 k-points): 12 s on 4 vCPUs (AMD EPYC).", "Our DFT code, HSE06 single point with band energies (8 atoms, 100 k-points, bands at 3 k-points): 99 s on 16 vCPUs (AMD EPYC).", "Our DFT code, r²SCAN single point with band energies (8 atoms, 5×5×5 k-mesh, bands at 4 k-points): 16 s on 4 vCPUs (AMD EPYC).", "Our DFT code, r²SCAN DFPT Γ-point phonons, permittivity and Born charges with their ground state (8 atoms, 128 k-points, 726-point k-mesh for the density and further k-points of its own for the field's response): 2.3 min on 16 vCPUs (AMD EPYC).", "pydefect, finite-size charge corrections, 12 runs: 2 to 4 s each on 4 vCPUs (AMD EPYC), summing to 37 s.", "Its runs, timed or not, include those on the perfect crystal, and the semilocal search for the defect's structures."]}}